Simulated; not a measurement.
{"formula": "CaCoB4", "space_group": "Pbam", "property": "orbital make-up of the electronic states", "method": {"name": "r²SCAN, with Löwdin's projections of the states", "program": "our DFT code", "known_error": "In our tests on 61 crystals, our DFT code and VASP agreed within 0.05 eV on a centre and 1 point on a share nine times in ten, but another choice of orbitals often changes a share by 10 to 60% of itself, and typically moves a centre by 0.1 eV, or by 0.3 for an early metal's d and 0.7 for a metal's p."}, "notes": ["Our DFT code projects the states on free atoms' orbitals, made orthogonal by Löwdin's method, and our own script averages over energy, so counts and shares are approximate.", "A shell's centre is the mean energy of the middle 80% of its filled states, over all its element's atoms, and its marks are the means around their 10% and 90% points. Its count includes its share of the bonds, so a formally empty shell has one too.", "Energies are from the Fermi level, and states are counted down to −12 eV, or −17 for B 2p. A shell may have gaps between its marks, so its centre is a mean and needn't be a level. Weight in a distant band can pull a mark far out, and the centre too.", "Densities of states are of both spins, and are converged to about 5%, except beside narrow peaks and in dips. Those at the Fermi level are averaged over about 0.1 eV, so beside a steep edge they take in its tail.", "The rest of the states lies in shells that aren't named, such as most elements' outer s, or in no orbital, as between the atoms. Most metals' empty p shells aren't projected on, so their neighbours' counts and shares take in part of that weight.", "The empty d shell of Ca is projected on for the shares, and not for the counts.", "The d shell of Ca is wide enough to take in part of the neighbours' states, so its weight at the Fermi level can be too high.", "The remaining notes are on the crystal's structure and ground state.", "r²SCAN puts the magnetic metals Cr, Fe and Co too low in energy beside many of their compounds, so one that has been made can seem unstable, most of all where that element is among its competing phases."], "values": {"filled_shells": {"Co 3d": {"electrons_per_atom": 7.7, "centre_eV": -2.31, "lower_mark_eV": -4.7, "upper_mark_eV": -0.8}, "B 2p": {"electrons_per_atom": 2.6, "centre_eV": -4.16, "lower_mark_eV": -9.1, "upper_mark_eV": -1.4}}, "states_at_the_fermi_level_per_eV_per_atom": 0.13, "mean_states_per_eV_per_atom_in_ranges_from_the_fermi_level": {"−1.5 to 0 eV": 0.35, "−0.3 to 0 eV": 0.12, "0 to 0.3 eV": 0.32, "0 to 1.5 eV": 0.27}, "shares_at_the_fermi_level_percent": {"Co 3d": 53, "B 2p": 37, "Ca 3d": 6, "the rest": 3}, "states_at_the_fermi_level_per_eV_per_atom_of_its_element": {"Ca 3d": 0.048, "Co 3d": 0.42, "B 2p": 0.073}}, "structure": {"cell": {"a": 5.919, "b": 11.458, "c": 3.297}, "sites": [["Ca", "4g", 0.1263, 0.1509, 0], ["Co", "4g", 0.1332, 0.4122, 0], ["B", "4h", 0.024, 0.6889, 0.5], ["B", "4h", 0.1109, 0.5457, 0.5], ["B", "4h", 0.1412, 0.9683, 0.5], ["B", "4h", 0.2202, 0.8177, 0.5]], "relaxed_in": "r²SCAN", "starting_structure": "a calculated one from the Alexandria database"}, "ground_state": {"method": "r²SCAN", "program": "our DFT code", "energy_above_hull_meV_per_atom": 53, "magnetic_order": "none"}, "notes_on_the_results": {"notes": ["Within 1.5 eV of the Fermi level the density of states, per eV and atom and averaged over about 0.1 eV, is highest (0.80) at −1.45 eV. Within 1.5 eV of the Fermi level it is lowest (0.12) at −0.10 eV."]}, "run_times": {"this_property": ["Our DFT code, r²SCAN single point with density of states, 2 runs (24 atoms, 198 k-points, 1,320-point k-mesh for the density of states): 37 to 39 s each on 16 vCPUs (AMD EPYC).", "Of these, the runs added for the analysis of the shells (methods run: r²SCAN) used 10 vCPU-minutes.", "Of these, the runs added for the analysis of the Fermi level (methods run: r²SCAN) used 9.9 vCPU-minutes.", "A calculation may also rest on runs that weren't added for it."]}}